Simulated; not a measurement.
{"formula": "BaPd3As2", "space_group": "C2/m", "property": "orbital make-up of the electronic states", "method": {"name": "r²SCAN, with Löwdin's projections of the states", "program": "our DFT code", "known_error": "In our tests on 61 crystals, our DFT code and VASP agreed within 0.05 eV on a centre and 1 point on a share nine times in ten, but another choice of orbitals often changes a share by 10 to 60% of itself, and typically moves a centre by 0.1 eV, or by 0.3 for an early metal's d and 0.7 for a metal's p."}, "notes": ["Our DFT code projects the states on free atoms' orbitals, made orthogonal by Löwdin's method, and our own script averages over energy, so counts and shares are approximate.", "A shell's centre is the mean energy of the middle 80% of its filled states, over all its element's atoms, and its marks are the means around their 10% and 90% points. Its count includes its share of the bonds, so a formally empty shell has one too.", "Energies are from the Fermi level, and states are counted down to −12 eV, or −17 for Ba 5p, As 4s and As 4p. A shell may have gaps between its marks, so its centre is a mean and needn't be a level. Weight in a distant band can pull a mark far out, and the centre too.", "Densities of states are of both spins, and are converged to about 5%, except beside narrow peaks and in dips. Those at the Fermi level are averaged over about 0.1 eV, so beside a steep edge they take in its tail.", "The rest of the states lies in shells that aren't named, such as most elements' outer s, or in no orbital, as between the atoms. Most metals' empty p shells aren't projected on, so their neighbours' counts and shares take in part of that weight.", "The empty d shell of Ba is projected on for the shares, and not for the counts.", "The d shell of Ba is wide enough to take in part of the neighbours' states, so its weight at the Fermi level can be too high.", "These states are calculated without spin–orbit coupling, which would split Ba 5p."], "structure": {"cell": {"a": 16.014, "b": 4.192, "c": 7.903, "beta": 113.36}, "sites": [["Ba", "4i", 0.1536, 0, 0.0683], ["Pd", "4i", 0.0469, 0, 0.3728], ["Pd", "4i", 0.315, 0, 0.5587], ["Pd", "4i", 0.4102, 0, 0.3328], ["As", "4i", 0.1838, 0, 0.6621], ["As", "4i", 0.4781, 0, 0.813]], "relaxed_in": "r²SCAN", "starting_structure": "a calculated one from the Alexandria database"}, "values": {"filled_shells": {"Ba 5p": {"electrons_per_atom": 6.0, "centre_eV": -13.66, "lower_mark_eV": -14.1, "upper_mark_eV": -12.4}, "Pd 4d": {"electrons_per_atom": 9.3, "centre_eV": -3.17, "lower_mark_eV": -5.1, "upper_mark_eV": -1.5}, "As 4s": {"electrons_per_atom": 1.7, "centre_eV": -11.43, "lower_mark_eV": -13.0, "upper_mark_eV": -5.8}, "As 4p": {"electrons_per_atom": 3.8, "centre_eV": -3.73, "lower_mark_eV": -5.9, "upper_mark_eV": -0.6}}, "states_at_the_fermi_level_per_eV_per_atom": 0.5, "mean_states_per_eV_per_atom_in_ranges_from_the_fermi_level": {"−1.5 to 0 eV": 0.56, "−0.3 to 0 eV": 0.43, "0 to 0.3 eV": 0.65, "0 to 1.5 eV": 0.41}, "shares_at_the_fermi_level_percent": {"Pd 4d": 40, "As 4p": 37, "Ba 5d": 13, "As 4s": 2, "the rest": 7}, "states_at_the_fermi_level_per_eV_per_atom_of_its_element": {"Ba 5d": 0.4, "Pd 4d": 0.4, "As 4s": 0.036, "As 4p": 0.55}}, "ground_state": {"method": "r²SCAN", "program": "our DFT code", "energy_above_hull_meV_per_atom": 40, "magnetic_order": "none"}, "notes_on_the_results": {"notes": ["Within 1.5 eV of the Fermi level the density of states, per eV and atom and averaged over about 0.1 eV, is highest (0.85) at −0.80 eV. Within 1.5 eV of the Fermi level it is lowest (0.24) at the upper end of that range."]}, "run_times": {"this_property": ["Our DFT code, r²SCAN single point with density of states, 2 runs (12 atoms, 405 k-points, 2,304-point k-mesh for the density of states): 84 s to 1.7 min each on 16 vCPUs (AMD EPYC).", "Of these, the runs added for the analysis of the shells (methods run: r²SCAN) used 22 vCPU-minutes.", "Of these, the runs added for the analysis of the Fermi level (methods run: r²SCAN) used 28 vCPU-minutes.", "A calculation may also rest on runs that weren't added for it."]}}